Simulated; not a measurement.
{"formula": "CdP4", "space_group": "P2_1/c", "property": "point defect", "of": {"defect": "Si on P's site", "site": ["P", "4e", 0.3995, 0.602, 0.1003]}, "method": {"name": "DD-RSH-CAM supercell at one k-point, with the atoms held where r²SCAN left them after a search in PBEsol, and corrected for its size", "program": "VASP 6.6.1, with our DFT code for the band gap and the permittivities, and pydefect 0.10.1 for the correction", "known_error": "Four deep acceptors' levels were 0.4 to 1.2 eV deeper than measured."}, "notes": ["Charges from +1 to −1 were calculated, in a supercell of 50 atoms whose images lie 10.0 Å apart. There, at one mean-value k-point, away from Γ, VASP relaxed nine defect structures with PBEsol, and then, with r²SCAN, the best at each charge that the defect held. A relaxation stops, often at its first step in the second functional, once it is predicted to gain under 4 meV more in the first or 8 meV in the second, and that gain is counted. One that runs out of steps may have up to 50 meV left. The size correction (after Kumagai and Oba) uses a static permittivity of 16 to 26 by axis. Of two sites it is on the one that is lowest at a charge of −1, by 0.56 eV in PBEsol. Its other charges were started only there, and on another site its levels may differ.", "Only the nearest neighbours are listed, so longer bonds may be left out.", "A shallow level's depth isn't the hybrid's own, since the model takes its mass and permittivity from the study in r²SCAN."], "caution": "Some of these results are doubtful; see the notes after them.", "structure": {"cell": {"a": 5.289, "b": 5.176, "c": 7.66, "beta": 99.41}, "sites": [["Cd", "2a", 0, 0, 0], ["P", "4e", 0.2623, 0.2104, 0.7519], ["P", "4e", 0.3995, 0.602, 0.1003]], "relaxed_in": "r²SCAN", "starting_structure": "a measured one from the Crystallography Open Database"}, "values": {"host_band_gap_eV": 0.98, "stable_charges": [0, -1], "transition_levels": [{"charges": "0/-1", "above_valence_band_eV": 0.0, "below_conduction_band_eV": 0.98, "kind": "shallow acceptor"}]}, "ground_state": {"method": "r²SCAN", "program": "our DFT code", "energy_above_hull_meV_per_atom": 0, "magnetic_order": "none"}, "repeats": [{"of": "the study of a defect in DD-RSH-CAM", "report": ["Our DFT code repeated one DD-RSH-CAM run for each charge that counts, on the structure that was picked from VASP's runs, with its own PAW files. Counting from the valence-band top, it has (0/−1) shallow, under 0.01 eV from the valence-band top by a hydrogen-like model (shallow, under 0.01 eV from the valence-band top by a hydrogen-like model). VASP's values are in brackets. Any hydrogen-like estimate comes from our DFT code's own mass. The gap, the step from the supercell's k-point to the true valence-band top and the permittivity weren't repeated. Our DFT code's orbitals weren't examined, so VASP's runs decide which states count. A shallow level is a hydrogen-like estimate, and the search for a deeper state wasn't repeated.", "VASP finds no donor level, and the states that our DFT code repeated give none.", "The repeat doesn't remove any doubt that the notes give."], "run_times": {"this_calculation": ["Our DFT code, DD-RSH-CAM single point, 2 runs (50 atoms, 1 k-point): 1.8 min (charged cell) and 2.0 min on 16 vCPUs (AMD EPYC).", "pydefect, finite-size charge corrections: 3 s on 4 vCPUs (AMD EPYC).", "Our DFT code, r²SCAN single point with band energies (10 atoms, 90 k-points, bands at 26 k-points): 13 s on 4 vCPUs (AMD EPYC).", "Together these used 62 vCPU-minutes."]}}], "notes_on_the_results": {"notes": ["VASP then ran DD-RSH-CAM on two of the defect's structures and on the perfect cell, with the atoms held. Those are the states that were stable in r²SCAN or might become so, and the hybrid hasn't tested any other charge. The valence-band top is the perfect cell's highest level, moved by r²SCAN's step from its k-point to the true top, and the gap of 1.0 eV is DD-RSH-CAM's by our DFT code. DD-RSH-CAM's share of exact exchange falls from 100% at short range to 9% at long range, which is the inverse of the crystal's electronic permittivity, and is half way between at 0.4 Å.", "As the Fermi level rises through the gap, the defect's charge goes from 0 to −1. (0/−1) is shallow: no deeper state of its hole was found, and a hydrogen-like model with a calculated band mass of 0.25 free-electron masses binds it by under 0.01 eV. No positive state was found to be stable in the gap.", "Counting from the valence-band top, the study from r²SCAN's energies, in HSE06's gap of 1.0 eV, has (0/−1) shallow, under 0.01 eV from the valence-band top by a hydrogen-like model.", "At a charge of −1, it has 3 P at 2.23 to 2.29 Å and 1 Cd at 2.61 Å, where P had 3 P at 2.18 to 2.27 Å.", "In DD-RSH-CAM some of the charge is in a band at a charge of 0, so that state is left out.", "These further numbers aren't settled. A state at a charge of 0 isn't counted, since some of the charge is in a band. If it is counted, then by DD-RSH-CAM's own states, at 0 and −1, (0/−1) lies 0.03 eV inside the valence band. The energy of so spread a hole depends on the cell. At its one k-point, the perfect crystal's highest filled level lies 0.30 eV below the valence-band top, and the hole gains up to 0.17 eV by exchange with itself.", "The remaining notes are on the crystal's structure and ground state.", "At its size, the gap in r²SCAN is typically 20 to 40% too narrow, by our tests, and can be under half the real one."]}, "run_times": {"this_property": ["Our DFT code, r²SCAN DFPT permittivity and Born charges with their ground state (10 atoms, 120 k-points, 486-point k-mesh for the density and further k-points of its own for the field's response): 89 s on 16 vCPUs (AMD EPYC).", "Our DFT code, RPA@r²SCAN dielectric matrix at one q-point with its ground state (10 atoms, 4 k-points, 863 empty bands, 150 eV screening cutoff): 15 s on 16 vCPUs (AMD EPYC).", "Our DFT code, DD-RSH-CAM single point (10 atoms, 72 k-points): 52 s on 16 vCPUs (AMD EPYC).", "Our DFT code, DD-RSH-CAM's screened stand-in single point with band energies (10 atoms, 72 k-points, bands at 5 k-points): 1.7 min on 16 vCPUs (Intel Xeon).", "Our DFT code, r²SCAN single point (10 atoms, 48 k-points): 8 s on 4 vCPUs (AMD EPYC).", "Our DFT code, HSE06 single point with band energies (10 atoms, 72 k-points, bands at 5 k-points): 91 s on 16 vCPUs (AMD EPYC).", "Our DFT code, r²SCAN single point with band energies (10 atoms, 90 k-points, bands at 4 k-points): 10 s on 4 vCPUs (AMD EPYC).", "Our DFT code, r²SCAN DFPT Γ-point phonons, permittivity and Born charges with their ground state (10 atoms, 120 k-points, 486-point k-mesh for the density and further k-points of its own for the field's response): 78 s on 16 vCPUs (AMD EPYC).", "Our DFT code, r²SCAN DFPT Γ-point phonons with their ground state (10 atoms, 420 k-points): 64 s on 16 vCPUs (AMD EPYC).", "pydefect, finite-size charge corrections, 9 runs: 2 to 4 s each on 4 vCPUs, summing to 25 s.", "Its runs, timed or not, include those on the perfect crystal, and the semilocal search for the defect's structures."]}}